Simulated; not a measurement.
{"formula": "RbAgCdCl4", "space_group": "P2_1/m", "property": "spin–orbit splittings at the band edges", "method": {"name": "r²SCAN with spin–orbit coupling", "program": "dft", "known_error": "In our tests on 11 semiconductors with no atom heavier than tellurium, r²SCAN's split-off energies were typically 5% under the measured ones (in Carrier and Wei, arXiv:cond-mat/0403409), while its gaps are usually too narrow, and its spin splittings have had only one test against measurement (Sakano et al., arXiv:1205.3005)."}, "notes": ["The bands, and so the gap, were made self-consistent with spin–orbit coupling, with no atom moved.", "The crystal has an inversion, which with time reversal keeps every level twofold, so no band's spins are split.", "Coordinates of k are in the reciprocal axes of the conventional cell.", "The remaining notes are on the crystal's structure and ground state.", "r²SCAN+rVV10 puts Cu's and Ag's filled d levels too high, so such a compound's gap is typically 1 to 2 eV too narrow, and can close."], "structure": {"cell": {"a": 6.384, "b": 7.018, "c": 8.86, "beta": 103.9}, "sites": [["Rb", "2e", 0.2226, 0.25, 0.0481], ["Ag", "2e", 0.1581, 0.25, 0.5183], ["Cd", "2e", 0.7523, 0.25, 0.6633], ["Cl", "2e", 0.498, 0.25, 0.4108], ["Cl", "2e", 0.6545, 0.25, 0.9137], ["Cl", "4f", 0.0461, -0.0022, 0.7135]], "relaxed_in": "r²SCAN+rVV10", "starting_structure": "a calculated one from the Alexandria database"}, "values": {"r²SCAN_gap_without_the_coupling_eV": 2.85, "r²SCAN_gap_with_the_coupling_eV": 2.83, "valence_top_at": "zone-boundary point k = (0, 0, 0.5)", "conduction_bottom_at": "Γ", "valence_spin_splitting_meV": 0, "valence_spin_splitting_coefficient_α_eV_Å": 0, "conduction_spin_splitting_meV": 0, "conduction_spin_splitting_coefficient_α_eV_Å": 0}, "ground_state": {"method": "r²SCAN+rVV10", "program": "dft", "energy_above_hull_meV_per_atom": 84, "magnetic_order": "none"}, "notes_on_the_results": {"notes": ["Without the coupling, neither edge is a threefold level that lies clear of the other bands, so no split-off energy is given."]}, "run_times": {"this_property": ["r²SCAN single point, 2 runs (14 atoms): 18 s (24 k-points) and 43 s (96 k-points) on 4 vCPUs (Intel Xeon).", "r²SCAN single point with band energies, 2 runs (14 atoms, 24 k-points): 7 s (bands at 35 k-points) and 15 s (bands at 85 k-points) on 16 vCPUs (Intel Xeon).", "r²SCAN+SOC single point with band energies (14 atoms, 24 k-points, with a search for the band edges over many further k-points): 20 s on 16 vCPUs (Intel Xeon).", "Together these used 15 vCPU-minutes."]}}